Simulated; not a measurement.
{"property": "capture of carriers at a defect's level", "host": "Hf₀.₅Zr₀.₅O₂ in hafnia's polar orthorhombic form, with Hf and Zr in alternate (001) planes", "formula": "HfZrO4", "space_group": "Pc", "defect": "Ta on a site of Hf next to a vacancy of Zr", "symbol": "Ta_Hf–v_Zr", "level": "(-2/-3)", "series": ["Capture at the levels of Ta_Hf–v_Zr in Hf₀.₅Zr₀.₅O₂ in hafnia's polar orthorhombic form, with Hf and Zr in alternate (001) planes", "Capture at the (-2/-3) level of Ta_Hf in Hf₀.₅Zr₀.₅O₂ in hafnia's polar orthorhombic form, with Hf and Zr in alternate (001) planes, alone and with a neighbouring defect", "Capture at the (-2/-3) level of v_Zr in Hf₀.₅Zr₀.₅O₂ in hafnia's polar orthorhombic form, with Hf and Zr in alternate (001) planes, alone and with a neighbouring defect"], "method": "Every value is calculated by DFT, and not measured, in our plane-wave PAW DFT code. Each is under its method's name: the screened hybrid HSE06; DD-r²SCAN, which is r²SCAN with a share of 1/ε∞ = 0.205 of unscreened exact exchange; the middle-range hybrid HISS; or plain r²SCAN, whose gap is too narrow. The cell has 144 sites, on r²SCAN's lattice, with one mean-value k-point and smooth cutoffs centred on 510 eV (HSE06 and HISS) and 540 eV (DD-r²SCAN and r²SCAN). Each charge's start came from a search of many sites, shapes and spins in r²SCAN and HSE06, on an earlier build. HSE06 relaxed those starts. To find two states that a downhill path joins, one charge's structure is then given the other charge and relaxed. Each method relaxed both states at those spins, and followed each along the line through the minima, with closed shells kept unpolarised. Lower electronic states were searched for at both minima's structures, and not at the other points. The points take a looser SCF tolerance than the default, which moved a test's energy by under 0.2 meV. Where the carrier leaves its orbital on the defect, the difference of the two curves is extended as a straight line. Levels have Kumagai and Oba's correction (Phys. Rev. B 89, 195205), and count from that method's own band edges. The ions beyond the cell are added, as a second vibration that a point charge displaces, to the relaxation energies, Huang–Rhys factors, light, barriers and cross-sections. Cross-sections follow Alkauskas, Yan and Van de Walle (Phys. Rev. B 90, 075202), on each method's anharmonic curves. All take HSE06's electron–phonon coupling with the bands within 26 meV of the edge, uncorrected for the cell's charge, and a point charge's Sommerfeld factor at HSE06's harmonic mean mass. That analysis is by our own code. There is no spin–orbit coupling, dispersion term, vibrational entropy or narrowing of the gap by vibrations.", "lab_check": {"result": "This kind missed most of the marks that were set before it was compared with measurements. Only its levels passed. The figures are HSE06's, mostly for Si, Ge and GaN, and no gate oxide or silicon nitride was checked.", "levels": "Passed in HSE06 and DD-r²SCAN, and missed in the other two. 55 of 57 were found, and missed by 0.13 eV on average (10% of the gap), and by up to 0.67. DD-r²SCAN's missed by 0.13, HISS's by 0.18 and r²SCAN's by 0.28. Differences within a host missed by 0.14 eV, which is 90% of their mean size, though those over 0.2 eV had the right sign in 93% of pairs. The only three in oxides (Ga₂O₃ and ZnO) were all about 0.4 eV too shallow (34 to 71% of their depth). HSE06's gaps of GaN and AlN are 8% too narrow, and the other hybrids' 5 to 16% too wide. Oxides' gaps may be further off.", "relaxation_energies": "Missed. 20 were too large by 0.17 eV on average (53% of the measured mean), as an offset and not a factor, and the other hybrids' were larger still. In GaN about 0.07 eV of that comes from how the measured ones are defined. Changes within a host were good to 28%, and those over 0.1 eV had the right sign in 96% of pairs. Ten phonon energies were 37% too low, largely as they leave out the ions beyond the cell.", "light": "Missed. All 16 energies were too low, by 0.45 eV on average (17%; DD-r²SCAN's missed by 12% and HISS's by 11%) and by up to 1.3 in ZnO, though changes over 0.2 eV within a host all had the right sign. Ten widths in GaN were within 11% on average, but their order was unreliable.", "cross_sections": "Missed badly. 30 of 44 got a value. The 16 that release under three times their relaxation energy were off by a median factor of 10, and by up to 10⁵. The other 14 were off by a median factor of about 6,000, and by up to 10¹⁰ or more, nearly all too low, as were all 7 at attractive centres.", "barriers": "Missed. The cross-sections' own had a value for only 11, which missed by 0.02 eV on average, or as much as their size. Of the 16 classical barriers on the curves, 8 were under 0.1 eV, and the rest were 0.12 to 2.3 eV. So a high barrier or a small cross-section here doesn't show that the real capture is slow."}, "known_error": "A random sample, of 69 levels of 25 defects, was repeated in HSE06 in a cell about twice as large, at one k-point. In gaps over 2 eV the levels moved by 0.3% of the gap on average, the relaxation energies by 1.5% of their mean and the barriers by 5% of theirs. In narrower gaps those were 1.3%, 7% and 27%, the last mostly in a few cases. Cross-sections typically moved under twofold, but at worst by over 10⁵ (in Ge). By the later, fuller set of those repeats, about one in nine distances between the minima, and one in seven Huang–Rhys factors, moved by 10% or more. Searching 26 crossings in all coordinates changed their barriers by about 20% of their mean, and lowered 5 by over 0.1 eV. In a small cell, VASP's HSE06 repeated 172 sums of the two relaxation energies to 0.3% of their mean in the wider gaps, and to 0.5% in the narrower. In one more it ended in another electronic state, and was 55% higher. A barrier that rests on an extended curve is rough. Searching 61 defects again, with three times the random moves, found a lower state at 7 of their 183 stable charges (4%).", "definitions": "Q is the mass-weighted distance along the straight line from the higher charge's minimum (x = 0) to the lower's (x = 1). A charge's relaxation energy is its energy at the other's structure above its own minimum. Its phonon energy is from the cell's curvature along Q about that minimum, and its Huang–Rhys factor counts the phonons in its relaxation. A barrier on the curves is the least classical energy at which the two states meet, with the carrier at its band's edge. Tunnelling or a crossing off the line can make a real activation energy far lower, and a repulsive centre's field adds to it. Marcus's is (released − λ)²/4λ, for the mean relaxation energy λ, where the two are within twofold. A capture is inverted if it releases more than the final charge's relaxation energy. Light's energies are vertical ones, between the level and that band's edge. They're given where they lie in the gap and both charges keep the carrier on the defect, and don't show that it glows. A width is at half height, for a Gaussian. It takes one vibration along the line for all those in the cell, and so is narrower than they would give wherever soft and stiff ones both take part. A cross-section is for direct capture by many phonons alone, into one final structure, and is the coefficient over √(3kT/m), with the density-of-states mass. It leaves out capture through excited or hydrogen-like states, other vibrations, Auger capture and light, so a real one can be far larger. The carrier is taken to be in its band, though many oxides trap holes by themselves. A host's atom between the sites, with an empty site beside it, has sometimes just swung aside by about 1 Å, with its bonds whole. A small v is a vacancy.", "notes_with_values_in_HSE06_unless_they_name_another_method": ["In this host HSE06 traps a hole with no defect, about 0.35 eV from its band's edge. So a defect binds one only by as much as its level is deeper than that.", "Some of these results are doubtful; see the notes after them."], "band_gap_eV": {"HSE06": 5.62, "DD-r²SCAN": 6.33, "HISS": 6.49, "r²SCAN": 4.47}, "level_above_valence_band_eV": {"HSE06": 1.57, "DD-r²SCAN": 2.01, "HISS": 2.2, "r²SCAN": 0.84}, "distance_between_the_minima_u½Å": {"HSE06": 3.33, "DD-r²SCAN": 3.29, "HISS": 3.3, "r²SCAN": 3.14}, "longest_move_of_an_atom_Å": {"HSE06": 0.26, "DD-r²SCAN": 0.25, "HISS": 0.26, "r²SCAN": 0.25}, "part_of_each_relaxation_energy_from_ions_beyond_the_cell_eV": 0.29, "states": [{"charge": -2, "net_spin_μB": 1, "structure_in_HSE06": "One Ta lies on a 7-fold site of Hf, with 7 O at 1.82 to 2.25 Å. A 7-fold site of Zr is empty, 3.73 Å from the Ta.", "relaxation_is_a_rough_one_from_an_extended_curve_in": "r²SCAN", "relaxation_energy_eV": {"HSE06": 1.38, "DD-r²SCAN": 1.52, "HISS": 1.69, "r²SCAN": 1.2}, "phonon_energy_meV": {"HSE06": 31, "DD-r²SCAN": 32, "HISS": 33, "r²SCAN": 30}, "Huang_Rhys_factor": {"HSE06": 38.0, "DD-r²SCAN": 42.0, "HISS": 46.0, "r²SCAN": 34.0}}, {"charge": -3, "net_spin_μB": 0, "structure_in_HSE06": "One Ta lies on a 7-fold site of Hf, with 7 O at 1.82 to 2.25 Å. A 7-fold site of Zr is empty, 3.73 Å from the Ta.", "relaxation_energy_eV": {"HSE06": 1.7, "DD-r²SCAN": 1.72, "HISS": 1.78, "r²SCAN": 1.52}, "phonon_energy_meV": {"HSE06": 33, "DD-r²SCAN": 34, "HISS": 35, "r²SCAN": 33}, "Huang_Rhys_factor": {"HSE06": 46.0, "DD-r²SCAN": 45.0, "HISS": 46.0, "r²SCAN": 41.0}}], "electron_capture": {"reaction": "Ta_Hf–v_Zr(-2) + e⁻ → Ta_Hf–v_Zr(-3)", "centre": "repulsive", "energy_released_eV": {"HSE06": 4.04, "DD-r²SCAN": 4.32, "HISS": 4.3, "r²SCAN": 3.63}, "Marcus's_barrier_eV": {"HSE06": 1.02, "DD-r²SCAN": 1.12, "HISS": 0.94, "r²SCAN": 0.95}, "emitted_light_eV": {"HSE06": 2.34, "DD-r²SCAN": 2.6, "HISS": 2.52, "r²SCAN": 2.11}, "its_width_at_0_K_eV": {"HSE06": 0.62, "DD-r²SCAN": 0.62, "HISS": 0.63, "r²SCAN": 0.6}, "absorbed_light_that_frees_the_carrier_eV": {"HSE06": 5.42, "DD-r²SCAN": 5.84, "HISS": 5.99}, "direct_multiphonon_cross_section_at_300_K_cm²": {"HSE06": "under 1e-24", "DD-r²SCAN": "under 1e-24", "HISS": "under 1e-24", "r²SCAN": "under 1e-24"}, "in_HSE06": {"coupling_eV_per_u½Å": 0.0052, "coupling_taken_at": "Ta_Hf–v_Zr(-2)", "Sommerfeld_factor_at_300_K": 0.0004}}, "hole_capture": {"reaction": "Ta_Hf–v_Zr(-3) + h⁺ → Ta_Hf–v_Zr(-2)", "centre": "attractive", "energy_released_eV": {"HSE06": 1.57, "DD-r²SCAN": 2.01, "HISS": 2.2, "r²SCAN": 0.84}, "barrier_rests_on_an_extended_curve_in": "HSE06, DD-r²SCAN, HISS and r²SCAN", "barrier_on_the_curves_eV": {"HSE06": 0.0, "DD-r²SCAN": 0.03, "HISS": 0.05, "r²SCAN": 0.03}, "Marcus's_barrier_eV": {"HSE06": 0.0, "DD-r²SCAN": 0.02, "HISS": 0.03, "r²SCAN": 0.05}, "emitted_light_eV": {"HSE06": 0.2, "DD-r²SCAN": 0.49, "HISS": 0.5}, "absorbed_light_that_frees_the_carrier_eV": {"HSE06": 3.27, "DD-r²SCAN": 3.73, "HISS": 3.98, "r²SCAN": 2.36}, "doubts_on_the_cross_section": "A value over 1.7e-14 cm² passes what s-wave scattering allows at 300 K, so it only shows that the capture is very fast.", "direct_multiphonon_cross_section_at_300_K_cm²": {"HSE06": 2.4e-13, "DD-r²SCAN": 9.6e-14, "HISS": 7.1e-14, "r²SCAN": 7.6e-14}, "its_range_among_the_hybrids_in_decades": 0.5, "in_HSE06": {"coupling_eV_per_u½Å": 0.017, "coupling_taken_at": "Ta_Hf–v_Zr(-2)", "Sommerfeld_factor_at_300_K": 27.0, "coefficient_at_300_K_cm³_per_s": 1.8e-06, "cross_section_cm²": {"150 K": 5.3e-13, "450 K": 1.4e-13}, "its_activation_energy_near_300_K_eV": -0.03}}, "agreement_between_methods": {"the_level_lies": {"in the gap's lower half": "HSE06, DD-r²SCAN, HISS and r²SCAN"}, "the_lower_barrier_on_the_curves_is": {"the hole's": "HSE06, DD-r²SCAN, HISS and r²SCAN"}, "the_electron's_capture_is": {"inverted": "HSE06, DD-r²SCAN, HISS and r²SCAN"}, "the_hole's_capture_is": {"inverted": "HSE06, DD-r²SCAN and HISS", "not inverted": "r²SCAN"}, "range_of_λ_among_the_hybrids_as_percent_of_its_mean": 12}, "atoms_in_HSE06": {"orbital_that_takes_the_carrier": "By Löwdin's projections at x = 0.5 and one k-point, which can make like atoms differ, it has 67% on O8 (mostly p) and 14% on O15 (mostly p), and 5% on the half of the atoms that is furthest from the defect.", "bonds_and_near_distances_that_change_most_Å_from_-2_to_-3": ["O8–O15 2.22 → 2.50", "O8–O13 3.333 → 3.131", "O17–Hf1 2.211 → 2.387", "Zr1–O8 2.126 → 1.959", "Hf1–O8 2.115 → 1.960", "Zr1–O14 2.074 → 2.211", "O8–O1 3.278 → 3.406", "O8–O12 4.150 → 4.033", "Zr1–O18 2.281 → 2.367", "Hf2–O15 2.163 → 2.082"], "shortest_distances_between_a_vacancy's_neighbours_Å": ["O–O 2.73 → 2.74 (2.56 in the perfect crystal)", "O–O 2.77 → 2.77 (2.56 in the perfect crystal)", "O–O 2.79 → 2.80 (2.53 in the perfect crystal)", "O–O 2.80 → 2.80 (2.54 in the perfect crystal)", "O–O 2.82 → 2.90 (2.73 in the perfect crystal)", "O–O 2.87 → 2.87 (2.66 in the perfect crystal)"], "columns": "atom | place at x = 0, in Å from the defect's middle | move to x = 1, in Å | moments at x = 0 and 1, in μB | Bader charges likewise", "nearest_atoms": ["Ta1 | 0.17 -1.34 1.29 | -0.01 0.00 0.00 | 0.00 0.00 | 3.07 3.06", "O1 | -0.76 0.17 0.88 | -0.01 0.00 0.00 | 0.00 0.00 | -1.21 -1.22", "O2 | 1.87 -0.41 0.65 | -0.01 0.00 0.00 | 0.00 0.00 | -1.35 -1.35", "O3 | -1.15 -2.32 2.50 | 0.00 0.00 0.00 | 0.00 0.00 | -1.37 -1.37", "O4 | 0.64 -0.42 3.07 | 0.00 0.00 0.00 | 0.00 0.00 | -1.34 -1.35", "O5 | 1.17 -2.69 0.04 | -0.03 0.02 -0.02 | 0.00 0.00 | -1.37 -1.37", "O6 | 1.42 -2.71 2.52 | 0.00 0.00 -0.01 | 0.00 0.00 | -1.38 -1.38", "O7 | -1.39 -2.32 0.01 | -0.01 0.00 0.01 | 0.00 0.00 | -1.38 -1.38", "O8 | 0.66 -0.64 -1.96 | 0.13 0.19 -0.12 | 0.77 0.00 | -0.82 -1.26", "O9 | 1.36 2.38 0.04 | 0.00 0.00 0.00 | 0.00 0.00 | -1.32 -1.32", "O10 | -2.02 0.21 -2.16 | -0.01 -0.01 0.00 | 0.01 0.00 | -1.28 -1.28", "O11 | -1.48 2.76 0.10 | 0.00 0.00 -0.01 | 0.00 0.00 | -1.33 -1.33", "O12 | -1.41 2.88 -2.67 | 0.00 0.00 0.00 | 0.00 0.00 | -1.35 -1.35", "O13 | 1.55 2.49 -2.68 | 0.02 0.03 -0.01 | 0.00 0.00 | -1.32 -1.32", "Zr1 | 2.53 -1.31 -1.22 | -0.16 0.03 -0.08 | 0.00 0.00 | 2.73 2.70", "Hf1 | 0.12 -1.35 -3.88 | 0.07 0.06 0.13 | 0.01 0.00 | 2.77 2.75", "O14 | 3.84 -2.39 -0.01 | -0.01 0.01 -0.02 | 0.00 0.00 | -1.39 -1.40", "O15 | 1.44 -2.65 -2.51 | 0.00 -0.17 -0.02 | 0.16 0.00 | -1.31 -1.39", "O16 | -4.64 -0.39 -1.99 | 0.00 -0.01 0.00 | 0.00 0.00 | -1.37 -1.37", "O17 | -1.43 -2.35 -5.10 | -0.02 -0.03 0.00 | 0.00 0.00 | -1.39 -1.39", "O18 | 4.07 -2.35 -2.54 | -0.02 -0.01 -0.03 | 0.00 0.00 | -1.39 -1.39", "Hf2 | 2.80 -3.70 -3.81 | -0.01 0.00 -0.01 | 0.01 0.00 | 2.77 2.77"]}, "curves_in_HSE06": {"columns": "x | Q in u½Å | the cell's energy in eV above its own minimum, of Ta_Hf–v_Zr(-2) | of Ta_Hf–v_Zr(-3). Brackets mark a point that the curve leaves out, as one charge's electrons are changing their state there or before it, and a dash one that wasn't obtained.", "points": ["-1.40 | -4.66 | 2.595 | 7.187", "-1.02 | -3.41 | 1.398 | 5.338", "-0.67 | -2.24 | 0.601 | 3.758", "-0.33 | -1.10 | 0.145 | 2.444", "0.00 | 0.00 | 0.000 | 1.413", "0.25 | 0.83 | 0.081 | 0.807", "0.50 | 1.66 | 0.317 | 0.363", "0.75 | 2.50 | 0.685 | 0.092", "1.00 | 3.33 | (1.090) | 0.000", "1.31 | 4.36 | (1.280) | 0.143", "1.63 | 5.43 | – | 0.602", "1.96 | 6.53 | – | 1.399", "2.31 | 7.69 | – | 2.595"]}, "host_crystal": {"primitive_cell_Å": ["0.0000 5.0511 0.0000", "-0.0077 0.0000 5.0781", "5.2654 0.0000 -0.0080"], "supercell_matrix": [[-2, 1, -1], [1, -2, -1], [-1, -2, 1]], "nearest_image_Å": 12.5, "means_over_directions_in_r²SCAN": {"optical_permittivity": 4.88, "static_permittivity": 23.6, "mean_longitudinal_optical_phonon_meV": 83}, "masses_of_one_band_and_valley_in_HSE06": {"electron": {"density_of_states": 1.8, "harmonic_mean": 1.8}, "hole": {"density_of_states": 2.5, "harmonic_mean": 1.7}}}, "notes_on_the_results": {"notes_with_values_in_HSE06_unless_they_name_another_method": ["This Ta_Hf–v_Zr(-2) lies 0.03 eV above the lowest that was found at that charge. The level between the two charges' lowest states is at 1.61 eV from the valence band's edge.", "Ta_Hf–v_Zr(-2) is never the lowest charge (a negative U), by at least 0.21 eV: -1 and -3 are equal at 1.82 eV from the valence band's edge.", "When the lowest Ta_Hf–v_Zr(-2) was given an electron, it relaxed to a state 0.08 eV above the lowest Ta_Hf–v_Zr(-3).", "In HSE06 and DD-r²SCAN the carrier changes its orbital on the defect between the minima. The curves keep to one orbital, so barriers beyond that change are less sure."]}, "run_times": ["HSE06 relaxation and search for lower electronic states in our DFT code, 4 runs (143 atoms): 29 to 47 s each on one H100.", "HSE06 in our DFT code: both charges' relaxations, the points of both curves, and the searches for lower electronic states (143 atoms): 221 s on one H100.", "HSE06 relaxation of the perfect supercell, and band edges in the primitive cell, in our DFT code (144 atoms): 24 s on one H200.", "HSE06 electron–phonon couplings with the band edges in our DFT code (143 atoms): 164 s on one H100.", "DD-r²SCAN in our DFT code: both charges' relaxations, the points of both curves, and the searches for lower electronic states (143 atoms): 309 s on one H100.", "DD-r²SCAN relaxation of the perfect supercell, and band edges in the primitive cell, in our DFT code (144 atoms): 24 s on one H200.", "HISS in our DFT code: both charges' relaxations, the points of both curves, and the searches for lower electronic states (143 atoms): 337 s on one H100.", "HISS relaxation of the perfect supercell, and band edges in the primitive cell, in our DFT code (144 atoms): 34 s on one H200.", "r²SCAN in our DFT code: both charges' relaxations, the points of both curves, and the searches for lower electronic states (143 atoms): 867 s on 32 vCPUs (Intel Xeon 6975P-C).", "r²SCAN relaxation of the perfect supercell, and band edges in the primitive cell, in our DFT code (144 atoms): 17 s on 32 vCPUs (AMD EPYC)."]}